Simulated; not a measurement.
{"formula": "Zr3Ti3Ga2Si", "space_group": "P-62m", "property": "relaxed structure and formation energy", "method": {"name": "r²SCAN", "program": "dft", "known_error": "On alloys and other crystals with few anions or none in our tests, it missed measured formation enthalpies by 0.05 eV per atom and volumes by 1.5% on average. Its competing phases and elements may have used any of our builds. Put on one zero, their energies agreed within 0.13 meV per atom in nine of ten, but about one magnetic run in fifty ended in another state."}, "notes": ["A learned potential took the relaxation's first steps, and DFT finished it. No distortion of lower symmetry was looked for, except any that an order of spins or orbitals brings, so the crystal may be unstable against one.", "The hull is built from a list of measured and predicted phases of these elements, in the same method. Most of those were relaxed by a learned potential and then loosely by DFT, which in a few left the potential's cell as it was.", "In our tests the cohesive energies of 22 transition metals missed by 0.4 eV per atom on average, and a compound carries its elements' errors in proportion.", "The states at the Fermi level are averaged over about 0.1 eV.", "Our list of phases has no other structure of this formula, so none was compared."], "caution": "Some of these results are doubtful; see the notes after them.", "values": {"formation_energy_eV_per_atom": -0.64, "energy_above_hull_meV_per_atom": 0, "cohesive_energy_eV_per_atom": 5.25, "band_gap_eV": 0.0, "states_at_fermi_level_per_eV_per_atom": 0.84, "unenhanced_sommerfeld_coefficient_mJ_per_K2_per_mol_of_atoms": 1.98, "density_g_per_cm3": 5.91, "volume_Å3_per_atom": 18.26, "magnetic_order": "antiferromagnetic", "kind_of_order_is_decided_in_this_method": true, "net_moment_μB_per_formula_unit": 0.0, "dimensions_of_bonding": 3, "is_polar": false, "nearest_neighbours_Å": {"Ti–Si": 2.57, "Ti–Ga": 2.74, "Zr–Si": 2.86}, "neighbours": {"Zr": "1 Si at 2.86 Å, 4 Ga at 2.87 Å, 6 Ti (4 at 3.11 and 2 at 3.13 Å) and 6 Zr (2 at 3.70 and 4 at 3.79 Å)", "Ti": "2 Si at 2.57 Å, 2 Ga at 2.74 Å, 2 Ti at 3.08 Å and 6 Zr (4 at 3.11 and 2 at 3.13 Å)", "Ga": "3 Ti at 2.74 Å and 6 Zr at 2.87 Å", "Si": "6 Ti at 2.57 Å and 3 Zr at 2.86 Å"}, "shortest_distances_of_other_pairs_Å": {"Ga–Ga": 3.7, "Si–Si": 3.7}, "lowest_mixture_of_other_formulas": [{"formula": "ZrTiGa", "space_group": "P4/nmm", "share_of_atoms": 0.667, "formation_energy_eV_per_atom": -0.535, "structure_is_from": "Alexandria"}, {"formula": "ZrTiSi", "space_group": "P-62m", "share_of_atoms": 0.333, "formation_energy_eV_per_atom": -0.842, "structure_is_from": "OQMD"}], "energy_above_that_mixture_meV_per_atom": -2}, "structure": {"cell": {"a": 7.161, "c": 3.7}, "sites": [["Zr", "3f", 0.3989, 0, 0], ["Ti", "3g", 0.7514, 0, 0.5], ["Ga", "2d", "1/3", "2/3", 0.5], ["Si", "1a", 0, 0, 0]], "relaxed_in": "r²SCAN", "before_relaxation": {"source": "a guess, made by putting other elements into another crystal's structure, and relaxing or resizing it with learned potentials", "space_group": "P-62m", "cell": {"a": 7.052, "c": 3.853}, "sites": [["Zr", "3f", 0.4031, 0, 0], ["Ti", "3g", 0.7604, 0, 0.5], ["Ga", "2d", "1/3", "2/3", 0.5], ["Si", "1a", 0, 0, 0]]}}, "notes_on_the_results": {"notes": ["The formation energy is relative to ω-Zr (lower in r²SCAN than its usual form), ω-Ti (lower in r²SCAN than its usual form), α-Ga and diamond Si.", "The relaxed crystal is itself among the listed phases, one built by analogy with a form of Zr₃Ti₃Ge₂Si.", "Only some starts reach its moments, and DFT often gives such a metal moments that the real one lacks, so this one's may not be real."]}, "run_times": {"relaxation_and_ground_state": ["The learned potential PET-MAD, first guess at the structure, which DFT may not use (9 atoms): 12 s on 4 vCPUs (AMD EPYC).", "r²SCAN single point, 8 runs (9 atoms): from 12 s (396 k-points, light settings) to 36 s (768 k-points) on 4 vCPUs (AMD EPYC), summing to 3.4 min.", "r²SCAN single point, 6 runs (spin-polarised): from 21 s (9 atoms, 396 k-points, light settings) to 2.0 min (18 atoms, 216 k-points, light settings) on 16 vCPUs (AMD EPYC), summing to 6.0 min.", "r²SCAN relaxation (9 atoms, 270 k-points, 6 steps): 31 s on 4 vCPUs (AMD EPYC).", "r²SCAN relaxation, 3 runs (spin-polarised): from 15 s (9 atoms, 270 k-points, 5 steps) to 1.7 min (18 atoms, 384 k-points, 4 steps) on 16 vCPUs (AMD EPYC), summing to 2.2 min.", "r²SCAN single point (9 atoms, 96 k-points, spin-polarised): 32 s on 4 vCPUs (AMD EPYC).", "r²SCAN single point with band energies (18 atoms, 384 k-points, bands at 153 k-points, spin-polarised): 1.8 min on 16 vCPUs (AMD EPYC).", "Together these used 3.0 vCPU-hours."]}}